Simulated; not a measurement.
{"formula": "Sc4Co2Sn5", "space_group": "P2/m", "property": "electric field gradients and quadrupole couplings", "method": {"name": "r²SCAN", "program": "dft", "known_error": "In our tests on 74 crystals, none a known magnet or with a U, 83 quadrupole couplings lay typically 10% from the measured ones, but small ones can be far off, and in four salts with nearly degenerate d orbitals Fe's Mössbauer splittings were mostly 1.6 to 3 times too large."}, "notes": ["The gradients are for atoms at rest. Vzz is the tensor's principal value of largest size. A coupling is the size of eQVzz/h, for the isotope's tabulated quadrupole moment Q (Stone, IAEA, INDC(NDS)-0833, 2021). A site's number counts its element's sites in the structure's order.", "Spin–orbit coupling is left out, which can move the gradients at and beside Sn. In our tests it moved some heavy elements' by next to nothing, and Bi's in Bi₂Se₃ by over half.", "The gradients are those of the magnetic state, whose order, uneven filling of the orbitals or slight distortion can give a site a gradient or an asymmetry that the structure's symmetry forbids. Where it makes a site's atoms differ, the largest is given. An NQR line leaves out the hyperfine field of that order, which would split it.", "The remaining notes are on the crystal's structure and ground state.", "r²SCAN puts the magnetic metals Cr, Fe and Co too low in energy beside many of their compounds, so one that has been made can seem unstable, most of all where that element is among its competing phases.", "r²SCAN can give a metal moments that are too large, or that the real one lacks, and can choose the wrong order."], "caution": "Some of these results are doubtful; see the notes after them.", "values": {"sites": {"Sc1": {"Vzz_1e21_V_per_m2": 2.5, "asymmetry": 0.58, "Vzz_axis": "at 83° to its shortest bond (to Co)", "isotope": "45Sc", "quadrupole_coupling_size_MHz": 13.3, "highest_NQR_line_MHz": 2.76}, "Sc2": {"Vzz_1e21_V_per_m2": -1.83, "asymmetry": 0.98, "isotope": "45Sc", "quadrupole_coupling_size_MHz": 9.75, "highest_NQR_line_MHz": 1.87}, "Co": {"Vzz_1e21_V_per_m2": 6.3, "asymmetry": 0.71, "isotope": "59Co", "quadrupole_coupling_size_MHz": 64.0, "highest_NQR_line_MHz": 13.0}, "Sn1": {"Vzz_1e21_V_per_m2": 17.6, "asymmetry": 0.93}, "Sn2": {"Vzz_1e21_V_per_m2": -16.7, "asymmetry": 0.24}, "Sn3": {"Vzz_1e21_V_per_m2": -14.7, "asymmetry": 0.16}}}, "structure": {"cell": {"a": 7.454, "b": 3.318, "c": 9.149, "beta": 92.94}, "sites": [["Sc", "2m", 0.2993, 0, 0.1522], ["Sc", "2m", 0.3003, 0, 0.5669], ["Co", "2n", 0.4194, 0.5, 0.3632], ["Sn", "1b", 0, 0.5, 0], ["Sn", "2n", 0.0498, 0.5, 0.339], ["Sn", "2n", 0.364, 0.5, 0.8581]], "relaxed_in": "r²SCAN", "starting_structure": "a calculated one from the Alexandria database"}, "ground_state": {"method": "r²SCAN", "program": "dft", "energy_above_hull_meV_per_atom": 68, "magnetic_order": "antiferromagnetic", "kind_of_order_is_decided_in_this_method": false}, "notes_on_the_results": {"notes": ["At Co, Sn1, Sn2 and Sn3, a coarser mesh of k-points may change the gradient by up to a quarter, or by 0.04 × 10²¹ V/m² where it is small.", "Where the asymmetry is near 1, Vzz's sign and axis say little.", "The remaining notes are on the crystal's structure and ground state.", "The magnetic order is undecided, since the lowest states are too close to rank with confidence."]}, "run_times": {"this_property": ["r²SCAN single point with electric field gradients, 2 runs (22 atoms, spin-polarised): 1.7 min (192 k-points) and 4.5 min (448 k-points) on 16 vCPUs (AMD EPYC)."]}}